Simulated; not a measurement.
{"material": "amorphous Al₀.₇Ti₀.₃O₁.₄₁N₀.₁₆ on 4H-SiC", "family": "amorphous insulators on GaN and silicon carbide", "design": {"channel": "4H-SiC", "host": "Al", "guest": "Ti", "share": 0.3, "nitrogen": 0.1}, "what": "one periodic stack of amorphous Al₀.₇Ti₀.₃O₁.₄₁N₀.₁₆ and 4H-SiC(0001), with two interfaces", "formula": "Al30Ti13C120H24N8O71Si120", "method": "Quenched from the melt with the learned potential PET-MAD, and partly relaxed in r²SCAN with the channel's inner planes held. The barriers use this stack's line-up, HSE06 edges for the channel, and dielectric-dependent PBE0 edges for the vibrating glass. The channel is two mirrored halves, whose backs are capped with hydrogen and face each other across a gap.", "check_against_measurements": {"summary": "Barriers for holes were compared with 18 photoemission values from three groups, mostly of simple oxides on GaN. A change of insulator within one group's values was 0.63 eV off, against 1.03 eV for predicting no change, but among the metal oxides alone it was hardly better than predicting no change. Barriers for electrons failed the same check (1.6 eV off, no better than no change), and oxynitrides, the interface's own dipole and the other properties are unchecked.", "properties": {"barrier for holes": {"bar": "missed, with an error in a change of 0.63 eV, where 0.5 was allowed and predicting no change gives 1.03", "least_change_taken_as_resolved": "0.65 eV"}}, "failed": {"barrier for electrons": "an error in a change of 1.63 eV, against a bar of 0.50 and 1.60 for predicting no change"}}, "known_limit": "Against 12 measured cases on GaN and SiC, ten of this method's conduction edges were within about 0.8 eV, as often high as low. MgO's was about 3 eV too low, and that of an oxide of Al and Ti 1.5 eV too high. So a change in the barrier for electrons between insulators was no better than predicting none.", "caveats": ["By our own rule, a cell is partly crystallised if its cations' strongest Bragg peak is over half a perfect crystal's. Glassy ones have 0.15 to 0.4 of it, and some lie between.", "The hybrid's gaps of these glasses can miss those of real films by about 2 eV either way. Silica's is 9.9 eV against a measured 8.9 (Afanas'ev and Stesmans, 2000), and MgO's barriers on GaN are 2.3 eV for holes and 0.1 for electrons, against a measured 1.2 and 2.8 (Supardan and colleagues, 2019)."], "why_null": "On GaN, this method put the conduction edge about 3 eV too low for MgO, and 1.5 eV too high for an oxide of Al and Ti, so it gives no barrier for electrons for insulators like those.", "against_photoemission": "This very pair wasn't compared. In the check's Al₂O₃ on 4H-SiC, the insulator's conduction edge over the channel's valence edge is 0.82 eV below one group's measured value, and the barrier for holes is 0.71 eV above one group's measured value. Nitrogen moves the valence edge, and this design may miss by another amount.", "quench_ps": 14.4, "partly_crystallised": false, "strongest_bragg_peak_of_the_cations": 0.235, "barriers_ev": {"electrons": null, "holes": 2.121}, "r2scan_gap_at_one_k_point_ev": 0.484, "largest_force_left_ev_angstrom": 0.138, "structure_from_learned_potential": {"lattice_angstrom": [[9.228, 5.328, 0.0], [-9.228, 5.328, 0.0], [0.0, 0.0, 44.676]], "sites_fractional": [["Si", 0.9997, 0.4988, 0.6141], ["Si", 0.1755, 0.8393, 0.6152], ["Si", 0.0029, 0.9965, 0.6145], ["Si", 0.1675, 0.3346, 0.6144], ["Si", 0.3391, 0.6688, 0.6133], ["Si", 0.3327, 0.1694, 0.614], ["Si", 0.5022, 0.5048, 0.6128], ["Si", 0.6705, 0.8332, 0.6105], ["Si", 0.5066, 0.0027, 0.6132], ["Si", 0.669, 0.3396, 0.6124], ["Si", 0.8344, 0.6674, 0.6124], ["Si", 0.8361, 0.1674, 0.6121], ["C", 0.1699, 0.6685, 0.6013], ["C", 0.3399, 0.0052, 0.6], ["C", 0.1659, 0.1655, 0.5998], ["C", 0.3352, 0.5016, 0.5993], ["C", 0.5034, 0.8356, 0.5983], ["C", 0.4995, 0.3355, 0.5998], ["C", 0.6691, 0.6669, 0.598], ["C", 0.8383, 0.0011, 0.5992], ["C", 0.6699, 0.1706, 0.5998], ["C", 0.8363, 0.5029, 0.5989], ["C", 0.0046, 0.8327, 0.6], ["C", 0.001, 0.3338, 0.599], ["Si", 0.167, 0.667, 0.5579], ["Si", 0.3343, 0.0009, 0.5574], ["Si", 0.166, 0.166, 0.5575], ["Si", 0.3334, 0.5002, 0.5571], ["Si", 0.5, 0.8335, 0.5565], ["Si", 0.4992, 0.3334, 0.5571], ["Si", 0.6668, 0.6663, 0.5563], ["Si", 0.8351, 0.0006, 0.5568], ["Si", 0.667, 0.1674, 0.557], ["Si", 0.8341, 0.5006, 0.5568], ["Si", 0.0012, 0.8334, 0.5574], ["Si", 0.0003, 0.3334, 0.5571], ["C", 0.1667, 0.5, 0.5431], ["C", 0.3333, 0.8333, 0.5431], ["C", 0.1667, 1.0, 0.5431], ["C", 0.3333, 0.3333, 0.5431], ["C", 0.5, 0.6667, 0.5431], ["C", 0.5, 0.1667, 0.5431], ["C", 0.6667, 0.5, 0.5431], ["C", 0.8333, 0.8333, 0.5431], ["C", 0.6667, 1.0, 0.5431], ["C", 0.8333, 0.3333, 0.5431], ["C", 0.0, 0.6667, 0.5431], ["C", 0.0, 0.1667, 0.5431], ["Si", 0.1667, 0.5, 0.5007], ["Si", 0.3333, 0.8333, 0.5007], ["Si", 0.1667, 1.0, 0.5007], ["Si", 0.3333, 0.3333, 0.5007], ["Si", 0.5, 0.6667, 0.5007], ["Si", 0.5, 0.1667, 0.5007], ["Si", 0.6667, 0.5, 0.5007], ["Si", 0.8333, 0.8333, 0.5007], ["Si", 0.6667, 1.0, 0.5007], ["Si", 0.8333, 0.3333, 0.5007], ["Si", 0.0, 0.6667, 0.5007], ["Si", 0.0, 0.1667, 0.5007], ["C", 0.1667, 0.6667, 0.4866], ["C", 0.3333, 0.0, 0.4866], ["C", 0.1667, 0.1667, 0.4866], ["C", 0.3333, 0.5, 0.4866], ["C", 0.5, 0.8333, 0.4866], ["C", 0.5, 0.3333, 0.4866], ["C", 0.6667, 0.6667, 0.4866], ["C", 0.8333, 0.0, 0.4866], ["C", 0.6667, 0.1667, 0.4866], ["C", 0.8333, 0.5, 0.4866], ["C", 0.0, 0.8333, 0.4866], ["C", 0.0, 0.3333, 0.4866], ["Si", 0.1667, 0.6667, 0.4443], ["Si", 0.3333, 0.0, 0.4443], ["Si", 0.1667, 0.1667, 0.4443], ["Si", 0.3333, 0.5, 0.4443], ["Si", 0.5, 0.8333, 0.4443], ["Si", 0.5, 0.3333, 0.4443], ["Si", 0.6667, 0.6667, 0.4443], ["Si", 0.8333, 0.0, 0.4443], ["Si", 0.6667, 0.1667, 0.4443], ["Si", 0.8333, 0.5, 0.4443], ["Si", 0.0, 0.8333, 0.4443], ["Si", 0.0, 0.3333, 0.4443], ["C", 1.0, 0.5, 0.4304], ["C", 0.1667, 0.8333, 0.4304], ["C", 0.0, 0.0, 0.4304], ["C", 0.1667, 0.3333, 0.4304], ["C", 0.3333, 0.6667, 0.4304], ["C", 0.3333, 0.1667, 0.4304], ["C", 0.5, 0.5, 0.4304], ["C", 0.6667, 0.8333, 0.4304], ["C", 0.5, 1.0, 0.4304], ["C", 0.6667, 0.3333, 0.4304], ["C", 0.8333, 0.6667, 0.4304], ["C", 0.8333, 0.1667, 0.4304], ["Si", 1.0, 0.5, 0.388], ["Si", 0.1667, 0.8333, 0.388], ["Si", 0.0, 0.0, 0.388], ["Si", 0.1667, 0.3333, 0.388], ["Si", 0.3333, 0.6667, 0.388], ["Si", 0.3333, 0.1667, 0.388], ["Si", 0.5, 0.5, 0.388], ["Si", 0.6667, 0.8333, 0.388], ["Si", 0.5, 1.0, 0.388], ["Si", 0.6667, 0.3333, 0.388], ["Si", 0.8333, 0.6667, 0.388], ["Si", 0.8333, 0.1667, 0.388], ["C", 0.1667, 0.6667, 0.3738], ["C", 0.3333, 0.0, 0.3738], ["C", 0.1667, 0.1667, 0.3738], ["C", 0.3333, 0.5, 0.3738], ["C", 0.5, 0.8333, 0.3738], ["C", 0.5, 0.3333, 0.3738], ["C", 0.6667, 0.6667, 0.3738], ["C", 0.8333, 0.0, 0.3738], ["C", 0.6667, 0.1667, 0.3738], ["C", 0.8333, 0.5, 0.3738], ["C", 0.0, 0.8333, 0.3738], ["C", 0.0, 0.3333, 0.3738], ["H", 0.1667, 0.6667, 0.3499], ["H", 0.3333, 0.0, 0.3499], ["H", 0.1667, 0.1667, 0.3499], ["H", 0.3333, 0.5, 0.3499], ["H", 0.5, 0.8333, 0.3499], ["H", 0.5, 0.3333, 0.3499], ["H", 0.6667, 0.6667, 0.3499], ["H", 0.8333, 0.0, 0.3499], ["H", 0.6667, 0.1667, 0.3499], ["H", 0.8333, 0.5, 0.3499], ["H", 0.0, 0.8333, 0.3499], ["H", 0.0, 0.3333, 0.3499], ["Si", 0.9984, 0.5022, 0.9998], ["Si", 0.1653, 0.8337, 0.0002], ["Si", 0.9969, 0.9993, 0.9992], ["Si", 0.1635, 0.3366, 0.0007], ["Si", 0.3332, 0.6711, 0.0008], ["Si", 0.3292, 0.169, 0.9979], ["Si", 0.4931, 0.497, 0.9988], ["Si", 0.672, 0.8331, 0.9979], ["Si", 0.4966, 0.9987, 0.0], ["Si", 0.6616, 0.3307, 0.9998], ["Si", 0.8321, 0.6639, 0.9996], ["Si", 0.8273, 0.1647, 0.9985], ["C", 0.165, 0.6681, 0.0148], ["C", 0.3308, 0.0015, 0.0132], ["C", 0.1631, 0.1677, 0.0134], ["C", 0.331, 0.5025, 0.0144], ["C", 0.5029, 0.8346, 0.013], ["C", 0.4957, 0.3326, 0.0135], ["C", 0.664, 0.6631, 0.0129], ["C", 0.8329, 0.0014, 0.0135], ["C", 0.6625, 0.1644, 0.0144], ["C", 0.8311, 0.4985, 0.0135], ["C", 0.9982, 0.8327, 0.0139], ["C", 0.9951, 0.3334, 0.0132], ["Si", 0.1662, 0.6669, 0.0566], ["Si", 0.333, 0.0008, 0.0559], ["Si", 0.166, 0.1667, 0.0559], ["Si", 0.3333, 0.5005, 0.0564], ["Si", 0.5012, 0.8338, 0.0559], ["Si", 0.499, 0.3331, 0.0558], ["Si", 0.6661, 0.6658, 0.0556], ["Si", 0.8333, 0.0004, 0.0558], ["Si", 0.6659, 0.1659, 0.0562], ["Si", 0.833, 0.4998, 0.0561], ["Si", 0.9997, 0.8332, 0.0561], ["Si", 0.9988, 0.3331, 0.056], ["C", 0.1667, 0.5, 0.0703], ["C", 0.3333, 0.8333, 0.0703], ["C", 0.1667, 1.0, 0.0703], ["C", 0.3333, 0.3333, 0.0703], ["C", 0.5, 0.6667, 0.0703], ["C", 0.5, 0.1667, 0.0703], ["C", 0.6667, 0.5, 0.0703], ["C", 0.8333, 0.8333, 0.0703], ["C", 0.6667, 1.0, 0.0703], ["C", 0.8333, 0.3333, 0.0703], ["C", 0.0, 0.6667, 0.0703], ["C", 0.0, 0.1667, 0.0703], ["Si", 0.1667, 0.5, 0.1127], ["Si", 0.3333, 0.8333, 0.1127], ["Si", 0.1667, 1.0, 0.1127], ["Si", 0.3333, 0.3333, 0.1127], ["Si", 0.5, 0.6667, 0.1127], ["Si", 0.5, 0.1667, 0.1127], ["Si", 0.6667, 0.5, 0.1127], ["Si", 0.8333, 0.8333, 0.1127], ["Si", 0.6667, 1.0, 0.1127], ["Si", 0.8333, 0.3333, 0.1127], ["Si", 0.0, 0.6667, 0.1127], ["Si", 0.0, 0.1667, 0.1127], ["C", 0.1667, 0.6667, 0.1268], ["C", 0.3333, 0.0, 0.1268], ["C", 0.1667, 0.1667, 0.1268], ["C", 0.3333, 0.5, 0.1268], ["C", 0.5, 0.8333, 0.1268], ["C", 0.5, 0.3333, 0.1268], ["C", 0.6667, 0.6667, 0.1268], ["C", 0.8333, 0.0, 0.1268], ["C", 0.6667, 0.1667, 0.1268], ["C", 0.8333, 0.5, 0.1268], ["C", 0.0, 0.8333, 0.1268], ["C", 0.0, 0.3333, 0.1268], ["Si", 0.1667, 0.6667, 0.1691], ["Si", 0.3333, 0.0, 0.1691], ["Si", 0.1667, 0.1667, 0.1691], ["Si", 0.3333, 0.5, 0.1691], ["Si", 0.5, 0.8333, 0.1691], ["Si", 0.5, 0.3333, 0.1691], ["Si", 0.6667, 0.6667, 0.1691], ["Si", 0.8333, 0.0, 0.1691], ["Si", 0.6667, 0.1667, 0.1691], ["Si", 0.8333, 0.5, 0.1691], ["Si", 0.0, 0.8333, 0.1691], ["Si", 0.0, 0.3333, 0.1691], ["C", 1.0, 0.5, 0.183], ["C", 0.1667, 0.8333, 0.183], ["C", 0.0, 0.0, 0.183], ["C", 0.1667, 0.3333, 0.183], ["C", 0.3333, 0.6667, 0.183], ["C", 0.3333, 0.1667, 0.183], ["C", 0.5, 0.5, 0.183], ["C", 0.6667, 0.8333, 0.183], ["C", 0.5, 1.0, 0.183], ["C", 0.6667, 0.3333, 0.183], ["C", 0.8333, 0.6667, 0.183], ["C", 0.8333, 0.1667, 0.183], ["Si", 1.0, 0.5, 0.2254], ["Si", 0.1667, 0.8333, 0.2254], ["Si", 0.0, 0.0, 0.2254], ["Si", 0.1667, 0.3333, 0.2254], ["Si", 0.3333, 0.6667, 0.2254], ["Si", 0.3333, 0.1667, 0.2254], ["Si", 0.5, 0.5, 0.2254], ["Si", 0.6667, 0.8333, 0.2254], ["Si", 0.5, 1.0, 0.2254], ["Si", 0.6667, 0.3333, 0.2254], ["Si", 0.8333, 0.6667, 0.2254], ["Si", 0.8333, 0.1667, 0.2254], ["C", 0.1667, 0.6667, 0.2395], ["C", 0.3333, 0.0, 0.2395], ["C", 0.1667, 0.1667, 0.2395], ["C", 0.3333, 0.5, 0.2395], ["C", 0.5, 0.8333, 0.2395], ["C", 0.5, 0.3333, 0.2395], ["C", 0.6667, 0.6667, 0.2395], ["C", 0.8333, 0.0, 0.2395], ["C", 0.6667, 0.1667, 0.2395], ["C", 0.8333, 0.5, 0.2395], ["C", 0.0, 0.8333, 0.2395], ["C", 0.0, 0.3333, 0.2395], ["H", 0.1667, 0.6667, 0.2635], ["H", 0.3333, 0.0, 0.2635], ["H", 0.1667, 0.1667, 0.2635], ["H", 0.3333, 0.5, 0.2635], ["H", 0.5, 0.8333, 0.2635], ["H", 0.5, 0.3333, 0.2635], ["H", 0.6667, 0.6667, 0.2635], ["H", 0.8333, 0.0, 0.2635], ["H", 0.6667, 0.1667, 0.2635], ["H", 0.8333, 0.5, 0.2635], ["H", 0.0, 0.8333, 0.2635], ["H", 0.0, 0.3333, 0.2635], ["N", 0.2139, 0.8751, 0.653], ["Ti", 0.8626, 0.8047, 0.6807], ["O", 0.2365, 0.4732, 0.9132], ["O", 0.3037, 0.9891, 0.9164], ["O", 0.9961, 0.833, 0.9214], ["O", 0.697, 0.3274, 0.705], ["O", 0.8042, 0.3398, 0.8408], ["O", 0.8283, 0.9807, 0.6973], ["O", 0.3592, 0.5117, 0.698], ["O", 0.6906, 0.7237, 0.9101], ["O", 0.3809, 0.407, 0.7609], ["O", 0.6049, 0.1745, 0.9109], ["O", 0.6647, 0.6979, 0.6967], ["Al", 0.8415, 0.3391, 0.7279], ["O", 0.1273, 0.6209, 0.8039], ["Al", 0.1474, 0.0029, 0.9371], ["O", 0.549, 0.8569, 0.6922], ["O", 0.5251, 0.9927, 0.6504], ["Al", 0.5287, 0.8248, 0.7744], ["O", 0.6005, 0.7179, 0.8006], ["O", 0.1689, 0.3618, 0.9639], ["Ti", 0.4438, 0.1705, 0.9023], ["O", 0.879, 0.5355, 0.9099], ["O", 0.6694, 0.3635, 0.6486], ["Al", 0.301, 0.3367, 0.6778], ["Al", 0.1761, 0.5231, 0.9459], ["Al", 0.9983, 0.3324, 0.6657], ["Ti", 0.3339, 0.1181, 0.8266], ["O", 0.8164, 0.6635, 0.6495], ["O", 0.1806, 0.0799, 0.8547], ["O", 0.9512, 0.2867, 0.704], ["Al", 0.2081, 0.5857, 0.8888], ["Al", 0.355, 0.5265, 0.7374], ["O", 0.4619, 0.3593, 0.9087], ["Al", 0.2875, 0.6396, 0.8248], ["O", 0.0286, 0.8743, 0.7046], ["O", 0.1654, 0.1764, 0.6979], ["Ti", 0.9691, 0.704, 0.7349], ["O", 0.6512, 0.9263, 0.8647], ["Al", 0.3627, 0.8374, 0.6714], ["N", 0.3015, 0.1717, 0.9596], ["Al", 0.5125, 0.5609, 0.8247], ["O", 0.8058, 0.1614, 0.9622], ["Al", 0.0694, 0.1126, 0.8787], ["O", 0.9933, 0.9822, 0.9624], ["O", 0.9344, 0.8341, 0.8113], ["Ti", 0.7865, 0.8278, 0.7869], ["Al", 0.5043, 0.2327, 0.7132], ["O", 0.9995, 0.9648, 0.6517], ["Al", 0.2283, 0.806, 0.7921], ["N", 0.7689, 0.2162, 0.7599], ["Al", 0.0002, 0.672, 0.9368], ["Ti", 0.6773, 0.4762, 0.6793], ["O", 0.1669, 0.6745, 0.9188], ["Al", 0.5801, 0.1452, 0.7711], ["O", 0.3673, 0.6904, 0.6504], ["O", 0.982, 0.474, 0.6501], ["O", 0.0151, 0.1532, 0.7519], ["O", 0.4768, 0.9635, 0.7561], ["Al", 0.6543, 0.1641, 0.9479], ["O", 0.4682, 0.2025, 0.8606], ["O", 0.0569, 0.4788, 0.8645], ["O", 0.2788, 0.2249, 0.8011], ["Ti", 0.1941, 0.0083, 0.6772], ["Al", 0.051, 0.4776, 0.7768], ["O", 0.8242, 0.0068, 0.811], ["Al", 0.3255, 0.901, 0.7312], ["O", 0.8476, 0.6679, 0.9625], ["O", 0.4612, 0.4752, 0.9626], ["N", 0.1626, 0.3399, 0.6518], ["O", 0.2741, 0.7694, 0.7048], ["O", 0.8485, 0.6145, 0.7016], ["Al", 0.9651, 0.3262, 0.8399], ["O", 0.9616, 0.1826, 0.8615], ["O", 0.4828, 0.3596, 0.6928], ["Ti", 0.3133, 0.3303, 0.939], ["O", 0.0034, 0.7035, 0.8585], ["Al", 0.8305, 0.8103, 0.9413], ["O", 0.2197, 0.9197, 0.8189], ["O", 0.852, 0.7346, 0.7565], ["O", 0.5074, 0.5223, 0.6497], ["O", 0.4925, 0.9979, 0.9623], ["Ti", 0.6134, 0.5409, 0.8919], ["Al", 0.3336, 0.8459, 0.9374], ["Ti", 0.8756, 0.1395, 0.7771], ["O", 0.1953, 0.4783, 0.7577], ["O", 0.9224, 0.9329, 0.8674], ["O", 0.7016, 0.4788, 0.8633], ["O", 0.6552, 0.3142, 0.9639], ["Al", 0.6268, 0.3258, 0.836], ["O", 0.4863, 0.7078, 0.7431], ["Al", 0.6943, 0.9873, 0.6683], ["O", 0.3266, 0.5021, 0.8149], ["Ti", 0.8943, 0.5194, 0.8713], ["O", 0.3373, 0.6915, 0.8618], ["O", 0.3606, 0.0525, 0.706], ["Ti", 0.5434, 0.7712, 0.8868], ["Al", 0.6532, 0.833, 0.7221], ["O", 0.9536, 0.5139, 0.747], ["O", 0.321, 0.68, 0.9641], ["O", 0.4557, 0.8205, 0.9136], ["Al", 0.9972, 0.1419, 0.7133], ["O", 0.017, 0.5218, 0.9626], ["N", 0.5265, 0.5941, 0.8648], ["Al", 0.2193, 0.3574, 0.7874], ["O", 0.5107, 0.2457, 0.7515], ["O", 0.6783, 0.8352, 0.6473], ["Al", 0.4968, 0.6585, 0.6743], ["O", 0.5699, 0.4414, 0.8112], ["Ti", 0.0367, 0.874, 0.8442], ["Al", 0.4567, 0.3173, 0.782], ["O", 0.8321, 0.1593, 0.65], ["N", 0.7286, 0.9233, 0.7589], ["O", 0.1543, 0.151, 0.9129], ["N", 0.5126, 0.18, 0.8059], ["O", 0.3146, 0.175, 0.651], ["O", 0.3883, 0.7926, 0.8002], ["N", 0.0242, 0.3193, 0.8009], ["Al", 0.8216, 0.0032, 0.8501], ["O", 0.171, 0.8334, 0.9626], ["O", 0.1715, 0.8229, 0.7559], ["O", 0.6995, 0.8312, 0.9625]]}, "structure_after_r2scan": {"lattice_angstrom": [[9.228, 5.328, 0.0], [-9.228, 5.328, 0.0], [0.0, 0.0, 44.676]], "sites_fractional": [["Si", 0.999, 0.4978, 0.6145], ["Si", 0.1747, 0.8379, 0.6154], ["Si", 0.0022, 0.996, 0.6142], ["Si", 0.1667, 0.3334, 0.6149], ["Si", 0.3387, 0.6674, 0.6135], ["Si", 0.3321, 0.1684, 0.6142], ["Si", 0.502, 0.5034, 0.6131], ["Si", 0.6705, 0.8328, 0.6109], ["Si", 0.5056, 0.0014, 0.6134], ["Si", 0.6684, 0.338, 0.6126], ["Si", 0.8334, 0.6661, 0.6128], ["Si", 0.8348, 0.1663, 0.6123], ["C", 0.1694, 0.6671, 0.6014], ["C", 0.3392, 0.0044, 0.6002], ["C", 0.1658, 0.1651, 0.5999], ["C", 0.3349, 0.5004, 0.5996], ["C", 0.503, 0.8344, 0.5986], ["C", 0.4993, 0.3345, 0.6], ["C", 0.6684, 0.6663, 0.5983], ["C", 0.8375, 0.0007, 0.5992], ["C", 0.669, 0.1694, 0.5998], ["C", 0.8358, 0.502, 0.5992], ["C", 0.0036, 0.8317, 0.6001], ["C", 0.0004, 0.3329, 0.5993], ["Si", 0.1669, 0.6667, 0.5579], ["Si", 0.3343, 0.0009, 0.5575], ["Si", 0.166, 0.166, 0.5575], ["Si", 0.3334, 0.4999, 0.5573], ["Si", 0.5, 0.8332, 0.5567], ["Si", 0.4991, 0.3332, 0.5572], ["Si", 0.6666, 0.6661, 0.5565], ["Si", 0.8349, 0.0005, 0.5568], ["Si", 0.6668, 0.1672, 0.5571], ["Si", 0.834, 0.5006, 0.557], ["Si", 0.001, 0.8329, 0.5574], ["Si", 0.0001, 0.3331, 0.5572], ["C", 0.1667, 0.5, 0.5431], ["C", 0.3333, 0.8333, 0.5431], ["C", 0.1667, 1.0, 0.5431], ["C", 0.3333, 0.3333, 0.5431], ["C", 0.5, 0.6667, 0.5431], ["C", 0.5, 0.1667, 0.5431], ["C", 0.6667, 0.5, 0.5431], ["C", 0.8333, 0.8333, 0.5431], ["C", 0.6667, 1.0, 0.5431], ["C", 0.8333, 0.3333, 0.5431], ["C", 0.0, 0.6667, 0.5431], ["C", 0.0, 0.1667, 0.5431], ["Si", 0.1667, 0.5, 0.5007], ["Si", 0.3333, 0.8333, 0.5007], ["Si", 0.1667, 1.0, 0.5007], ["Si", 0.3333, 0.3333, 0.5007], ["Si", 0.5, 0.6667, 0.5007], ["Si", 0.5, 0.1667, 0.5007], ["Si", 0.6667, 0.5, 0.5007], ["Si", 0.8333, 0.8333, 0.5007], ["Si", 0.6667, 1.0, 0.5007], ["Si", 0.8333, 0.3333, 0.5007], ["Si", 0.0, 0.6667, 0.5007], ["Si", 0.0, 0.1667, 0.5007], ["C", 0.1667, 0.6667, 0.4866], ["C", 0.3333, 0.0, 0.4866], ["C", 0.1667, 0.1667, 0.4866], ["C", 0.3333, 0.5, 0.4866], ["C", 0.5, 0.8333, 0.4866], ["C", 0.5, 0.3333, 0.4866], ["C", 0.6667, 0.6667, 0.4866], ["C", 0.8333, 0.0, 0.4866], ["C", 0.6667, 0.1667, 0.4866], ["C", 0.8333, 0.5, 0.4866], ["C", 0.0, 0.8333, 0.4866], ["C", 0.0, 0.3333, 0.4866], ["Si", 0.1667, 0.6667, 0.4443], ["Si", 0.3333, 0.0, 0.4443], ["Si", 0.1667, 0.1667, 0.4443], ["Si", 0.3333, 0.5, 0.4443], ["Si", 0.5, 0.8333, 0.4443], ["Si", 0.5, 0.3333, 0.4443], ["Si", 0.6667, 0.6667, 0.4443], ["Si", 0.8333, 0.0, 0.4443], ["Si", 0.6667, 0.1667, 0.4443], ["Si", 0.8333, 0.5, 0.4443], ["Si", 0.0, 0.8333, 0.4443], ["Si", 0.0, 0.3333, 0.4443], ["C", 1.0, 0.5, 0.4304], ["C", 0.1667, 0.8333, 0.4304], ["C", 0.0, 0.0, 0.4304], ["C", 0.1667, 0.3333, 0.4304], ["C", 0.3333, 0.6667, 0.4304], ["C", 0.3333, 0.1667, 0.4304], ["C", 0.5, 0.5, 0.4304], ["C", 0.6667, 0.8333, 0.4304], ["C", 0.5, 1.0, 0.4304], ["C", 0.6667, 0.3333, 0.4304], ["C", 0.8333, 0.6667, 0.4304], ["C", 0.8333, 0.1667, 0.4304], ["Si", 1.0, 0.5, 0.388], ["Si", 0.1667, 0.8333, 0.388], ["Si", 0.0, 0.0, 0.388], ["Si", 0.1667, 0.3333, 0.388], ["Si", 0.3333, 0.6667, 0.388], ["Si", 0.3333, 0.1667, 0.388], ["Si", 0.5, 0.5, 0.388], ["Si", 0.6667, 0.8333, 0.388], ["Si", 0.5, 1.0, 0.388], ["Si", 0.6667, 0.3333, 0.388], ["Si", 0.8333, 0.6667, 0.388], ["Si", 0.8333, 0.1667, 0.388], ["C", 0.1667, 0.6667, 0.3738], ["C", 0.3333, 0.0, 0.3738], ["C", 0.1667, 0.1667, 0.3738], ["C", 0.3333, 0.5, 0.3738], ["C", 0.5, 0.8333, 0.3738], ["C", 0.5, 0.3333, 0.3738], ["C", 0.6667, 0.6667, 0.3738], ["C", 0.8333, 0.0, 0.3738], ["C", 0.6667, 0.1667, 0.3738], ["C", 0.8333, 0.5, 0.3738], ["C", 0.0, 0.8333, 0.3738], ["C", 0.0, 0.3333, 0.3738], ["H", 0.1667, 0.6667, 0.3499], ["H", 0.3333, 0.0, 0.3499], ["H", 0.1667, 0.1667, 0.3499], ["H", 0.3333, 0.5, 0.3499], ["H", 0.5, 0.8333, 0.3499], ["H", 0.5, 0.3333, 0.3499], ["H", 0.6667, 0.6667, 0.3499], ["H", 0.8333, 0.0, 0.3499], ["H", 0.6667, 0.1667, 0.3499], ["H", 0.8333, 0.5, 0.3499], ["H", 0.0, 0.8333, 0.3499], ["H", 0.0, 0.3333, 0.3499], ["Si", 0.9984, 0.5009, 0.0002], ["Si", 0.1648, 0.8322, 0.0006], ["Si", 0.9966, 0.9978, 0.9995], ["Si", 0.1631, 0.3353, 0.0011], ["Si", 0.3329, 0.6697, 0.0012], ["Si", 0.3291, 0.1677, 0.9985], ["Si", 0.4931, 0.4956, 0.9993], ["Si", 0.6718, 0.8319, 0.9981], ["Si", 0.4962, 0.9971, 0.0004], ["Si", 0.6615, 0.3296, 1.0], ["Si", 0.8319, 0.6626, 1.0], ["Si", 0.8271, 0.1634, 0.9988], ["C", 0.1648, 0.6669, 0.0149], ["C", 0.3307, 0.0002, 0.0134], ["C", 0.1628, 0.1666, 0.0135], ["C", 0.3311, 0.5016, 0.0145], ["C", 0.5028, 0.8334, 0.0131], ["C", 0.4962, 0.3318, 0.0137], ["C", 0.6638, 0.662, 0.013], ["C", 0.8327, 0.0004, 0.0136], ["C", 0.6623, 0.1634, 0.0145], ["C", 0.8309, 0.4971, 0.0136], ["C", 0.998, 0.8316, 0.0141], ["C", 0.9949, 0.332, 0.0134], ["Si", 0.166, 0.6666, 0.0567], ["Si", 0.333, 0.0005, 0.056], ["Si", 0.1658, 0.1665, 0.056], ["Si", 0.3333, 0.5004, 0.0565], ["Si", 0.5013, 0.8335, 0.0559], ["Si", 0.499, 0.3328, 0.0559], ["Si", 0.6659, 0.6654, 0.0557], ["Si", 0.8332, 0.0002, 0.0558], ["Si", 0.6657, 0.1656, 0.0563], ["Si", 0.8329, 0.4994, 0.0561], ["Si", 0.9996, 0.8329, 0.0562], ["Si", 0.9986, 0.3327, 0.056], ["C", 0.1667, 0.5, 0.0703], ["C", 0.3333, 0.8333, 0.0703], ["C", 0.1667, 1.0, 0.0703], ["C", 0.3333, 0.3333, 0.0703], ["C", 0.5, 0.6667, 0.0703], ["C", 0.5, 0.1667, 0.0703], ["C", 0.6667, 0.5, 0.0703], ["C", 0.8333, 0.8333, 0.0703], ["C", 0.6667, 1.0, 0.0703], ["C", 0.8333, 0.3333, 0.0703], ["C", 0.0, 0.6667, 0.0703], ["C", 0.0, 0.1667, 0.0703], ["Si", 0.1667, 0.5, 0.1127], ["Si", 0.3333, 0.8333, 0.1127], ["Si", 0.1667, 1.0, 0.1127], ["Si", 0.3333, 0.3333, 0.1127], ["Si", 0.5, 0.6667, 0.1127], ["Si", 0.5, 0.1667, 0.1127], ["Si", 0.6667, 0.5, 0.1127], ["Si", 0.8333, 0.8333, 0.1127], ["Si", 0.6667, 1.0, 0.1127], ["Si", 0.8333, 0.3333, 0.1127], ["Si", 0.0, 0.6667, 0.1127], ["Si", 0.0, 0.1667, 0.1127], ["C", 0.1667, 0.6667, 0.1268], ["C", 0.3333, 0.0, 0.1268], ["C", 0.1667, 0.1667, 0.1268], ["C", 0.3333, 0.5, 0.1268], ["C", 0.5, 0.8333, 0.1268], ["C", 0.5, 0.3333, 0.1268], ["C", 0.6667, 0.6667, 0.1268], ["C", 0.8333, 0.0, 0.1268], ["C", 0.6667, 0.1667, 0.1268], ["C", 0.8333, 0.5, 0.1268], ["C", 0.0, 0.8333, 0.1268], ["C", 0.0, 0.3333, 0.1268], ["Si", 0.1667, 0.6667, 0.1691], ["Si", 0.3333, 0.0, 0.1691], ["Si", 0.1667, 0.1667, 0.1691], ["Si", 0.3333, 0.5, 0.1691], ["Si", 0.5, 0.8333, 0.1691], ["Si", 0.5, 0.3333, 0.1691], ["Si", 0.6667, 0.6667, 0.1691], ["Si", 0.8333, 0.0, 0.1691], ["Si", 0.6667, 0.1667, 0.1691], ["Si", 0.8333, 0.5, 0.1691], ["Si", 0.0, 0.8333, 0.1691], ["Si", 0.0, 0.3333, 0.1691], ["C", 1.0, 0.5, 0.183], ["C", 0.1667, 0.8333, 0.183], ["C", 0.0, 0.0, 0.183], ["C", 0.1667, 0.3333, 0.183], ["C", 0.3333, 0.6667, 0.183], ["C", 0.3333, 0.1667, 0.183], ["C", 0.5, 0.5, 0.183], ["C", 0.6667, 0.8333, 0.183], ["C", 0.5, 1.0, 0.183], ["C", 0.6667, 0.3333, 0.183], ["C", 0.8333, 0.6667, 0.183], ["C", 0.8333, 0.1667, 0.183], ["Si", 1.0, 0.5, 0.2254], ["Si", 0.1667, 0.8333, 0.2254], ["Si", 0.0, 0.0, 0.2254], ["Si", 0.1667, 0.3333, 0.2254], ["Si", 0.3333, 0.6667, 0.2254], ["Si", 0.3333, 0.1667, 0.2254], ["Si", 0.5, 0.5, 0.2254], ["Si", 0.6667, 0.8333, 0.2254], ["Si", 0.5, 1.0, 0.2254], ["Si", 0.6667, 0.3333, 0.2254], ["Si", 0.8333, 0.6667, 0.2254], ["Si", 0.8333, 0.1667, 0.2254], ["C", 0.1667, 0.6667, 0.2395], ["C", 0.3333, 0.0, 0.2395], ["C", 0.1667, 0.1667, 0.2395], ["C", 0.3333, 0.5, 0.2395], ["C", 0.5, 0.8333, 0.2395], ["C", 0.5, 0.3333, 0.2395], ["C", 0.6667, 0.6667, 0.2395], ["C", 0.8333, 0.0, 0.2395], ["C", 0.6667, 0.1667, 0.2395], ["C", 0.8333, 0.5, 0.2395], ["C", 0.0, 0.8333, 0.2395], ["C", 0.0, 0.3333, 0.2395], ["H", 0.1667, 0.6667, 0.2635], ["H", 0.3333, 0.0, 0.2635], ["H", 0.1667, 0.1667, 0.2635], ["H", 0.3333, 0.5, 0.2635], ["H", 0.5, 0.8333, 0.2635], ["H", 0.5, 0.3333, 0.2635], ["H", 0.6667, 0.6667, 0.2635], ["H", 0.8333, 0.0, 0.2635], ["H", 0.6667, 0.1667, 0.2635], ["H", 0.8333, 0.5, 0.2635], ["H", 0.0, 0.8333, 0.2635], ["H", 0.0, 0.3333, 0.2635], ["N", 0.2108, 0.8709, 0.6534], ["Ti", 0.8556, 0.8088, 0.6795], ["O", 0.2386, 0.4727, 0.9134], ["O", 0.3047, 0.9855, 0.9168], ["O", 0.9954, 0.829, 0.9216], ["O", 0.6868, 0.3102, 0.7052], ["O", 0.7996, 0.3311, 0.8418], ["O", 0.8258, 0.9794, 0.6975], ["O", 0.3541, 0.5038, 0.6985], ["O", 0.6863, 0.7175, 0.9105], ["O", 0.377, 0.4019, 0.7618], ["O", 0.6054, 0.1726, 0.9111], ["O", 0.6598, 0.6961, 0.697], ["Al", 0.8343, 0.3304, 0.7278], ["O", 0.1201, 0.6121, 0.8044], ["Al", 0.1474, 0.9985, 0.9376], ["O", 0.5461, 0.8573, 0.6929], ["O", 0.5225, 0.9897, 0.6506], ["Al", 0.5214, 0.8153, 0.7748], ["O", 0.5938, 0.7106, 0.8011], ["O", 0.1694, 0.3597, 0.9642], ["Ti", 0.4432, 0.1665, 0.9024], ["O", 0.8788, 0.5302, 0.9105], ["O", 0.6687, 0.3586, 0.6489], ["Al", 0.297, 0.3292, 0.6778], ["Al", 0.1767, 0.5213, 0.946], ["Al", 0.996, 0.3309, 0.6658], ["Ti", 0.33, 0.1095, 0.8267], ["O", 0.8153, 0.6624, 0.6501], ["O", 0.1781, 0.0682, 0.8552], ["O", 0.9488, 0.2837, 0.7041], ["Al", 0.2061, 0.582, 0.889], ["Al", 0.3485, 0.5182, 0.7379], ["O", 0.4618, 0.3543, 0.9091], ["Al", 0.2812, 0.6324, 0.8252], ["O", 0.0168, 0.862, 0.7032], ["O", 0.1614, 0.1695, 0.6983], ["Ti", 0.96, 0.6924, 0.7345], ["O", 0.6517, 0.9229, 0.8649], ["Al", 0.3601, 0.8339, 0.6716], ["N", 0.301, 0.1688, 0.9601], ["Al", 0.5066, 0.5525, 0.8252], ["O", 0.8048, 0.1594, 0.9626], ["Al", 0.0687, 0.1043, 0.8792], ["O", 0.9935, 0.9791, 0.9628], ["O", 0.9161, 0.8079, 0.8128], ["Ti", 0.7805, 0.8202, 0.7877], ["Al", 0.4972, 0.2236, 0.7134], ["O", 0.9984, 0.9661, 0.6516], ["Al", 0.2201, 0.7961, 0.7918], ["N", 0.7631, 0.2059, 0.76], ["Al", 0.0013, 0.6696, 0.9374], ["Ti", 0.6725, 0.4706, 0.6793], ["O", 0.1674, 0.6718, 0.9191], ["Al", 0.5732, 0.1364, 0.7712], ["O", 0.3667, 0.6871, 0.6507], ["O", 0.982, 0.4736, 0.6505], ["O", 0.0085, 0.1446, 0.7516], ["O", 0.4687, 0.9549, 0.7562], ["Al", 0.6535, 0.162, 0.9484], ["O", 0.4648, 0.1987, 0.8605], ["O", 0.054, 0.4719, 0.8651], ["O", 0.2745, 0.2175, 0.8016], ["Ti", 0.1887, 0.0026, 0.6769], ["Al", 0.0448, 0.4689, 0.7772], ["O", 0.8269, 0.9979, 0.8112], ["Al", 0.3177, 0.8913, 0.7312], ["O", 0.8478, 0.6655, 0.9628], ["O", 0.4608, 0.4714, 0.963], ["N", 0.1597, 0.3359, 0.6523], ["O", 0.2694, 0.7613, 0.7047], ["O", 0.8324, 0.5926, 0.703], ["Al", 0.9611, 0.3188, 0.8407], ["O", 0.962, 0.1758, 0.8617], ["O", 0.4777, 0.3527, 0.6935], ["Ti", 0.3143, 0.3276, 0.9399], ["O", 0.0063, 0.6993, 0.8603], ["Al", 0.8311, 0.8074, 0.9419], ["O", 0.2112, 0.9112, 0.8182], ["O", 0.8512, 0.7295, 0.7567], ["O", 0.5062, 0.5175, 0.6503], ["O", 0.4917, 0.9957, 0.9626], ["Ti", 0.6103, 0.5364, 0.892], ["Al", 0.3344, 0.843, 0.938], ["Ti", 0.8716, 0.1314, 0.777], ["O", 0.1894, 0.4698, 0.7583], ["O", 0.9209, 0.9249, 0.868], ["O", 0.6999, 0.4741, 0.8637], ["O", 0.6537, 0.3116, 0.9641], ["Al", 0.6234, 0.3194, 0.8363], ["O", 0.4789, 0.6999, 0.7433], ["Al", 0.6902, 0.9864, 0.6686], ["O", 0.3204, 0.4947, 0.8158], ["Ti", 0.8905, 0.5121, 0.8722], ["O", 0.334, 0.6882, 0.8619], ["O", 0.351, 0.0436, 0.7063], ["Ti", 0.5419, 0.7672, 0.8868], ["Al", 0.6458, 0.8276, 0.7227], ["O", 0.9453, 0.503, 0.7477], ["O", 0.3206, 0.6784, 0.9643], ["O", 0.4564, 0.8173, 0.9139], ["Al", 0.9936, 0.1393, 0.7129], ["O", 0.0177, 0.5203, 0.9629], ["N", 0.5218, 0.5881, 0.8652], ["Al", 0.2153, 0.3509, 0.7882], ["O", 0.5029, 0.2368, 0.7518], ["O", 0.6823, 0.8372, 0.6478], ["Al", 0.4898, 0.6499, 0.6749], ["O", 0.5643, 0.4333, 0.8118], ["Ti", 0.0318, 0.8628, 0.8443], ["Al", 0.452, 0.3105, 0.7823], ["O", 0.8297, 0.1578, 0.6503], ["N", 0.7197, 0.914, 0.7596], ["O", 0.1554, 0.146, 0.913], ["N", 0.5096, 0.1717, 0.8064], ["O", 0.312, 0.1721, 0.6514], ["O", 0.3807, 0.7835, 0.8003], ["N", 0.0189, 0.3103, 0.8014], ["Al", 0.822, 0.9967, 0.8505], ["O", 0.17, 0.8317, 0.9628], ["O", 0.1629, 0.8115, 0.7555], ["O", 0.7003, 0.8288, 0.9628]]}, "definitions": "The barrier for holes is the channel's valence edge less the insulator's, and that for electrons is the insulator's conduction edge less the channel's. By our own rule, the glass's valence edge passes over one filled level for every 20 anions, which in oxides usually puts it 0.2 to 0.7 eV under the highest, and with nitrogen can put it further. Its conduction edge passes over up to as many empty levels that are spread over fewer than ten atoms.", "run_times": ["r²SCAN and HSE06 on the channel's crystal (8 atoms): 8 s on 16 vCPUs (Intel Xeon).", "melt, quench and vibrations of the glass with PET-MAD, 6 runs (121 atoms): 2,040 to 2,513 s each on 4 vCPUs (AMD EPYC).", "r²SCAN relaxation of the glass in the DFT code, 6 runs (121 atoms): 172 to 491 s each on 16 vCPUs (AMD EPYC, Intel Xeon).", "levels of the glass in the DFT code, once with HSE06 and twice with dielectric-dependent PBE0, 6 runs (121 atoms): 249 to 931 s each on 16 vCPUs (AMD EPYC, Intel Xeon).", "melt and quench of the insulator on the channel with PET-MAD, 10 runs (290 atoms): 516 to 2,586 s each on 16 vCPUs (AMD EPYC, Intel Xeon).", "r²SCAN relaxation of the stack in the DFT code, 10 runs (386 atoms): 250 to 949 s each on 16 vCPUs (Intel Xeon)."]}